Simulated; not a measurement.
{"title": "The residual resistivity of amorphous Ti45Al30N25", "composition, at.%": {"Ti": 45.0, "Al": 30.0, "N": 25.0}, "series": ["The residual resistivity of amorphous Ti–Al–N with Ti:Al about 3:2", "The residual resistivity of amorphous Ti–Al–N with about 25 at.% N"], "method": "The Kubo–Greenwood formula, summed by our own script on the levels and velocities of plane-wave PAW DFT in VASP 6.6.1, in r²SCAN, PBEsol and LDA, all on structures that PBEsol relaxed at 520 eV on 2×2×2 k-points. Each method has one self-consistent run on each cell, on 8 other inequivalent k-points, at 400 eV, with a Gaussian smearing of 0.1 eV and the PBE PAW datasets N, Al and Ti_pv. The runs have no spin, and no moments were tried. A periodic cell conducts perfectly by itself, so each one's conductivity, as a mean over directions, was summed with an added scattering rate η of 0.1 to 0.5 eV (a Lorentzian's half width), and fitted to 1/(ρ + aη) + cη. The result is the cells' mean ρ, and the extrapolation is our own. The atoms are at rest, so it leaves out phonons, as well as grain boundaries, surfaces, spin–orbit coupling and localisation beyond the cell.", "structures found by": "Three glasses of 140 atoms in a cube were quenched on the learned potential PET-MAD-XS, which has no spin, with every mass set to 40 u. Each random packing was held at 4200 K for 4 ps, cooled to 1260 K at a fixed volume, in 20 ps, and then further at zero pressure. The learned potential PET-MAD relaxed its atoms, and PBEsol then relaxed those and its volume. That is a far faster quench than any real one, and a deposited film may be less dense, differently ordered, partly crystalline or of several phases.", "our tests": "We haven't tested the size of the glass's cell, or the speed of its quench.", "lab check": "This method missed its lab check on glasses. r²SCAN (or PBEsol, for one with moments) was off by a factor of 1.5 on average, where our limit for passing is 1.35, against the measured resistivities of 14 amorphous alloys of transition metals with Si, Al or N. It was too low for 12 of them, and sevenfold too low for the richest in Si. It also put two of Ti with Si in the wrong order, among three pairs that differ only in composition. All were of two elements, only one had N, and none had Cu, Ru, Rh, Ir, B, C, O or two transition metals.", "results": {"r²SCAN": {"the residual resistivity, in µΩ·cm": 219, "the same from each cell alone, µΩ·cm": [227, 223, 206], "the same from η of 0.2 to 0.6 eV, µΩ·cm": 218, "states at the Fermi level, per eV and atom": 0.52}, "PBEsol": {"the residual resistivity, in µΩ·cm": 211, "the same from each cell alone, µΩ·cm": [217, 212, 202], "the same from η of 0.2 to 0.6 eV, µΩ·cm": 209, "states at the Fermi level, per eV and atom": 0.57}, "LDA": {"the residual resistivity, in µΩ·cm": 210, "the same from each cell alone, µΩ·cm": [216, 211, 202], "the same from η of 0.2 to 0.6 eV, µΩ·cm": 208, "states at the Fermi level, per eV and atom": 0.58}}, "the methods' range, as % of their mean": 4, "each element's rough share of the states at the Fermi level within the atoms' spheres, in r²SCAN, %": {"Ti": 91, "Al": 5, "N": 4}, "the relaxed cells, in PBEsol": {"density, g/cm³": 4.08, "shortest and typical distance from an atom of the first element to the nearest of the second, Å": {"N–N": [2.5, 2.75], "N–Al": [1.9, 2.71], "N–Ti": [1.89, 1.99], "Al–Al": [2.45, 2.61], "Al–Ti": [2.49, 2.69], "Ti–Ti": [2.54, 2.76]}}, "the first cell": {"vectors, Å": [[12.382, 0.0, 0.0], [0.0, 12.382, 0.0], [0.0, 0.0, 12.382]], "atoms, Å": [["N", 4.85, 7.81, 11.42], ["N", 11.76, 5.67, 7.78], ["N", 12.14, 1.88, 7.88], ["N", 9.73, 1.43, 2.47], ["N", 6.2, 11.28, 6.71], ["N", 10.12, 4.35, 5.76], ["N", 5.22, 10.6, 10.15], ["N", 1.18, 8.11, 7.59], ["N", 1.92, 0.77, 9.4], ["N", 5.46, 7.63, 1.88], ["N", 12.32, 8.79, 1.54], ["N", 2.67, 7.93, 1.13], ["N", 3.52, 10.77, 6.8], ["N", 1.42, 5.72, 12.2], ["N", 5.3, 3.03, 1.25], ["N", 5.39, 10.56, 1.07], ["N", 8.78, 3.61, 0.45], ["N", 2.85, 3.15, 12.05], ["N", 12.27, 11.02, 9.76], ["N", 8.83, 1.18, 6.06], ["N", 2.72, 0.6, 12.1], ["N", 6.7, 8.98, 8.07], ["N", 1.95, 8.17, 10.57], ["N", 9.78, 0.94, 11.91], ["N", 11.73, 2.81, 0.83], ["N", 6.25, 5.18, 12.06], ["N", 4.09, 8.49, 8.55], ["N", 2.84, 10.44, 12.08], ["N", 4.68, 5.52, 4.15], ["N", 9.43, 6.68, 8.84], ["N", 10.99, 6.3, 11.51], ["N", 2.63, 2.93, 2.62], ["N", 7.25, 12.24, 9.29], ["N", 1.78, 0.59, 6.77], ["N", 0.25, 0.11, 12.15], ["Al", 5.18, 3.41, 9.97], ["Al", 10.91, 10.38, 7.94], ["Al", 1.3, 5.37, 3.63], ["Al", 5.36, 0.24, 9.53], ["Al", 11.56, 10.57, 1.05], ["Al", 8.2, 8.43, 4.03], ["Al", 0.85, 9.81, 2.96], ["Al", 3.19, 1.63, 5.8], ["Al", 0.08, 0.08, 3.35], ["Al", 8.67, 6.9, 2.04], ["Al", 7.01, 2.92, 8.38], ["Al", 6.93, 11.06, 10.89], ["Al", 1.74, 7.84, 4.36], ["Al", 7.53, 6.75, 5.94], ["Al", 5.99, 1.72, 12.05], ["Al", 7.5, 3.36, 3.79], ["Al", 4.68, 2.2, 7.71], ["Al", 6.97, 11.8, 3.83], ["Al", 1.74, 3.95, 5.88], ["Al", 5.85, 1.85, 5.17], ["Al", 8.67, 9.51, 1.63], ["Al", 12.14, 2.89, 9.78], ["Al", 9.78, 8.69, 6.13], ["Al", 9.46, 3.16, 9.03], ["Al", 8.24, 6.64, 10.48], ["Al", 9.04, 11.66, 5.5], ["Al", 3.58, 6.19, 5.65], ["Al", 11.57, 3.93, 4.51], ["Al", 10.67, 9.75, 3.88], ["Al", 4.48, 11.76, 2.4], ["Al", 2.63, 1.06, 3.42], ["Al", 4.57, 4.41, 0.1], ["Al", 0.97, 5.03, 8.65], ["Al", 11.08, 5.8, 2.4], ["Al", 3.42, 9.72, 3.67], ["Al", 11.07, 9.67, 10.68], ["Al", 5.26, 8.31, 5.06], ["Al", 8.94, 11.25, 9.2], ["Al", 3.9, 4.9, 8.04], ["Al", 8.42, 8.96, 11.42], ["Al", 11.41, 7.14, 4.56], ["Al", 11.58, 11.63, 5.68], ["Ti", 1.76, 11.86, 1.12], ["Ti", 1.62, 11.78, 10.81], ["Ti", 4.37, 3.86, 3.03], ["Ti", 11.22, 0.14, 10.66], ["Ti", 2.42, 4.49, 10.69], ["Ti", 0.97, 2.05, 12.09], ["Ti", 7.21, 9.74, 6.24], ["Ti", 6.91, 11.79, 1.06], ["Ti", 2.56, 7.22, 8.86], ["Ti", 0.99, 7.03, 1.55], ["Ti", 9.32, 11.38, 12.18], ["Ti", 7.68, 4.03, 11.03], ["Ti", 2.25, 4.41, 1.14], ["Ti", 8.44, 1.62, 0.94], ["Ti", 11.49, 3.67, 7.19], ["Ti", 1.95, 11.38, 5.56], ["Ti", 7.29, 0.39, 7.31], ["Ti", 10.91, 7.91, 0.42], ["Ti", 3.51, 1.86, 1.08], ["Ti", 0.4, 1.57, 5.72], ["Ti", 0.17, 9.15, 6.12], ["Ti", 10.35, 1.0, 7.46], ["Ti", 6.32, 6.33, 3.3], ["Ti", 6.01, 1.61, 2.43], ["Ti", 9.39, 11.87, 2.63], ["Ti", 0.64, 2.74, 2.51], ["Ti", 10.13, 1.51, 4.46], ["Ti", 8.55, 8.42, 8.44], ["Ti", 5.45, 7.37, 7.55], ["Ti", 8.33, 1.11, 10.43], ["Ti", 9.54, 5.45, 0.12], ["Ti", 11.48, 7.65, 8.3], ["Ti", 8.63, 3.15, 6.36], ["Ti", 9.99, 5.99, 6.91], ["Ti", 3.56, 9.38, 10.38], ["Ti", 9.13, 5.28, 4.29], ["Ti", 5.36, 5.99, 10.36], ["Ti", 10.09, 3.37, 2.05], ["Ti", 1.43, 9.13, 12.37], ["Ti", 10.69, 5.36, 9.74], ["Ti", 7.02, 4.25, 1.33], ["Ti", 5.83, 4.6, 5.79], ["Ti", 3.15, 12.27, 8.02], ["Ti", 0.92, 9.4, 9.17], ["Ti", 7.59, 5.49, 8.31], ["Ti", 2.98, 8.88, 6.68], ["Ti", 0.38, 6.93, 10.93], ["Ti", 4.26, 8.97, 0.69], ["Ti", 6.47, 7.07, 0.29], ["Ti", 4.8, 11.44, 5.39], ["Ti", 0.86, 6.43, 6.46], ["Ti", 0.43, 12.34, 8.24], ["Ti", 3.04, 6.88, 11.81], ["Ti", 1.79, 2.33, 8.1], ["Ti", 3.28, 1.7, 10.57], ["Ti", 4.38, 11.65, 11.95], ["Ti", 11.23, 0.88, 1.03], ["Ti", 6.16, 8.56, 9.99], ["Ti", 5.1, 10.25, 8.04], ["Ti", 12.1, 4.72, 0.18], ["Ti", 6.0, 9.39, 2.69], ["Ti", 3.73, 6.91, 2.63], ["Ti", 10.31, 2.84, 11.66]]}, "run_times": ["melting and quenching, on the learned potential PET-MAD-XS, 3 runs (140 atoms): 767 to 1,434 s each on 4 vCPUs (AMD EPYC, Intel Xeon).", "relaxations with the learned potential PET-MAD, and not DFT, 3 runs (140 atoms): 34 to 47 s each on 4 vCPUs (AMD EPYC).", "PBEsol relaxation, in VASP, 10 runs (140 atoms): 251 to 3,590 s each on 32 vCPUs (AMD EPYC, Intel Xeon).", "r²SCAN single point with optical matrix elements, in VASP, 3 runs (140 atoms): 920 to 1,665 s each on 32 vCPUs (AMD EPYC, Intel Xeon).", "PBEsol single point with optical matrix elements, in VASP, 3 runs (140 atoms): 635 to 1,037 s each on 32 vCPUs (AMD EPYC, Intel Xeon).", "LDA single point with optical matrix elements, in VASP, 3 runs (140 atoms): 777 to 1,163 s each on 32 vCPUs (AMD EPYC)."]}